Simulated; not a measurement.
{"formula": "La4SiBiN", "space_group": "Cmcm", "property": "electric field gradients and quadrupole couplings", "method": {"name": "r²SCAN+rVV10", "program": "dft", "known_error": "In our tests on 74 crystals, none a known magnet or with a U, 83 quadrupole couplings lay typically 10% from the measured ones, but small ones can be far off, and in four salts with nearly degenerate d orbitals Fe's Mössbauer splittings were mostly 1.6 to 3 times too large."}, "notes": ["The gradients are for atoms at rest. Vzz is the tensor's principal value of largest size. A coupling is the size of eQVzz/h, for the isotope's tabulated quadrupole moment Q (Stone, IAEA, INDC(NDS)-0833, 2021, and for Bi arXiv:2503.19488). A site's number counts its element's sites in the structure's order. The gradients are calculated with harder PAW data than usual, which can change the gradients at elements other than Bi by about a tenth.", "Spin–orbit coupling is left out, which can move the gradients at and beside Bi. In our tests it moved some heavy elements' by next to nothing, and Bi's in Bi₂Se₃ by over half.", "The gradients are those of the magnetic state, whose order, uneven filling of the orbitals or slight distortion can give a site a gradient or an asymmetry that the structure's symmetry forbids. Where it makes a site's atoms differ, the largest is given. An NQR line leaves out the hyperfine field of that order, which would split it.", "The remaining notes are on the crystal's structure and ground state.", "r²SCAN+rVV10 can give a metal moments that are too large, or that the real one lacks, and can choose the wrong order."], "caution": "Some of these results are doubtful; see the notes after them.", "values": {"sites": {"La1": {"Vzz_1e21_V_per_m2": -2.96, "asymmetry": 0.56, "isotope": "139La", "quadrupole_coupling_size_MHz": 14.7, "highest_NQR_line_MHz": 3.06}, "La2": {"Vzz_1e21_V_per_m2": -14.6, "asymmetry": 0.28, "isotope": "139La", "quadrupole_coupling_size_MHz": 72.8, "highest_NQR_line_MHz": 15.5}, "La3": {"Vzz_1e21_V_per_m2": -30.6, "asymmetry": 0.43, "isotope": "139La", "quadrupole_coupling_size_MHz": 152, "highest_NQR_line_MHz": 32.0}, "Si": {"Vzz_1e21_V_per_m2": -1.41, "asymmetry": 0.8}, "Bi": {"Vzz_1e21_V_per_m2": 10.9, "asymmetry": 0.16, "Vzz_axis": "along a", "isotope": "209Bi", "quadrupole_coupling_size_MHz": 111, "highest_NQR_line_MHz": 18.4}, "N": {"Vzz_1e21_V_per_m2": 2.77, "asymmetry": 0.14, "isotope": "14N", "quadrupole_coupling_size_MHz": 1.37, "highest_NQR_line_MHz": 1.07}}}, "structure": {"cell": {"a": 6.81, "b": 17.468, "c": 6.803}, "sites": [["La", "4c", 0, 0.0646, 0.25], ["La", "4c", 0, 0.4158, 0.25], ["La", "8d", 0.25, 0.25, 0], ["Si", "4c", 0, 0.8852, 0.25], ["Bi", "4c", 0, 0.6081, 0.25], ["N", "4c", 0, 0.2794, 0.25]], "relaxed_in": "r²SCAN+rVV10", "starting_structure": "a calculated one from the Alexandria database"}, "ground_state": {"method": "r²SCAN+rVV10", "program": "dft", "energy_above_hull_meV_per_atom": 88, "magnetic_order": "ferromagnetic"}, "notes_on_the_results": {"notes": ["By Löwdin's projections, Bi's p orbital along the axis of Vzz holds 1.27 electrons, and the two across it 1.28 each on average. These counts move charge from anions to cations, so they compare only between sites with like neighbours, and to about 0.03 electron. In our tests an imbalance of under 0.2 electron followed the gradient poorly.", "At La1, La2, La3, Si and N, a coarser mesh of k-points may change the gradient by up to a quarter, or by 0.04 × 10²¹ V/m² where it is small."]}, "run_times": {"this_property": ["r²SCAN+rVV10 single point with electric field gradients, 2 runs (14 atoms, spin-polarised, 800 eV cutoff): 2.4 min (200 k-points) and 4.4 min (480 k-points) on 16 vCPUs.", "r²SCAN+rVV10 single point (14 atoms, 200 k-points, spin-polarised): 1.7 min on 16 vCPUs (Intel Xeon).", "Together these used 2.3 vCPU-hours."]}}